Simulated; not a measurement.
{"formula": "CoAuZn6", "space_group": "P4/mmm", "property": "a calculation that gave no result", "of": {"calculation": "a calculation of field gradients", "settings": {"element": "Au", "spin_orbit": false}}, "method": {"name": "a calculation of field gradients, for the crystal as relaxed in r²SCAN", "program": "dft"}, "notes": ["The remaining notes are on the crystal's structure and ground state.", "r²SCAN puts the magnetic metals Cr, Fe and Co too low in energy beside many of their compounds, so one that has been made can seem unstable, most of all where that element is among its competing phases.", "r²SCAN can give a metal moments that are too large, or that the real one lacks, and can choose the wrong order."], "caution": "The crystal's structure or ground state is in some doubt; see the notes after the results.", "structure": {"cell": {"a": 3.767, "c": 7.787}, "sites": [["Co", "1a", 0, 0, 0], ["Au", "1b", 0, 0, 0.5], ["Zn", "1c", 0.5, 0.5, 0], ["Zn", "1d", 0.5, 0.5, 0.5], ["Zn", "4i", 0, 0.5, 0.2368]], "relaxed_in": "r²SCAN", "starting_structure": "a calculated one from the Alexandria database"}, "ground_state": {"method": "r²SCAN", "program": "dft", "energy_above_hull_meV_per_atom": 65, "magnetic_order": "antiferromagnetic", "kind_of_order_is_decided_in_this_method": false}, "notes_on_the_results": {"notes": ["The electrons settled in another state when they were calculated again.", "The remaining notes are on the crystal's structure and ground state.", "The magnetic order is undecided, since a start with parallel spins from this structure ends lower.", "Relaxed from the crystal's structure, a start with parallel spins ends as low or lower, so the magnetic order is in doubt."]}, "run_times": {"this_calculation": ["r²SCAN single point with electric field gradients, 3 runs (16 atoms, 864 k-points, spin-polarised, 800 eV cutoff): 2.2 to 5.0 min each on 16 vCPUs (AMD EPYC), summing to 9.5 min."]}}